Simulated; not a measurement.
{"material": "amorphous SiO₂/largely crystalline HfO₂ with an oxide layer of 75% Zr and 25% P", "family": "dipole layers between amorphous silica and largely crystalline hafnia", "design": {"dopant": "P", "codopant": "Zr", "share": 75}, "added_cations_1e14_per_cm2": {"P": 1.81, "Zr": 5.44}, "method": "Learned potentials made this structure. NEP89 quenched the two films, and PET-MAD relaxed them, and then, with every mass set to 25 u, melted the middle of the stack at 5000 K, held it at 3200 K for 4.5 ps, cooled it to 1400 K in 9 ps and then to 100 K, and relaxed it. r²SCAN at 500 eV (PAW, Γ point, dipole correction) then relaxed it for up to 12 steps, towards 0.12 eV/Å. Atoms tagged 0 stayed where the potentials put them, and those tagged 2 moved as one body. The undoped stacks' and crystalline oxides' values were calculated beforehand in the DFT code, with the same PAW files. A threshold shift is the vacuum step of a blank, which is the same stack with a layer of HfO₂, less this stack's. In trials with P alone, no chain of bonds joined the silica to the hafnia in 3 of 16 cells. The shift of such a cell is that of two separate faces with the oxide between them, and not of a bonded gate stack.", "check_against_measurements": "This method missed its check: for six elements, differences between mean shifts were 0.32 V off, where 0.25 was allowed and predicting no change gives 0.44. That supports a large change's direction, and not its size. The other quantities are unchecked. No measured shift was compared for P. No measured shift was compared for Zr.", "limits": "There is no silicon channel, gate metal or fixed charge, and the layer was put at the interface by hand. The potentials have no explicit long-range electrostatics. PET-MAD's energies favour large dipoles more than r²SCAN's do, so it probably exaggerates differences between layers. The slab's free faces can set its gap. The melt's height is fixed by an assumed volume for each oxide, which the added thickness mostly repeats.", "note": "This is one small glass. Its step scatters from glass to glass by 0.6 to 1.2 V, depending on the layer, so only the mean of many is a prediction. A state's shares are as the DFT code divides it among the atoms, and another division would give other shares.", "zero_of_the_shifts": "The blank only adds HfO₂ to HfO₂, which should shift nothing, yet its vacuum step lies 0.26 ± 0.05 V from that of the stack with no layer, for an unknown cause. So the zero of these shifts is unsure by about that much, and those from the blank were mostly more negative than the measured ones. This layer's mean shift is negative from the blank and positive from the stack with no layer, so the calculation doesn't show which way it moves a threshold.", "threshold_shift_of_all_cells_V": {"mean": -0.114, "standard_error": 0.075, "cells": 125, "mean_from_the_stack_with_no_layer": 0.138}, "r2SCAN": {"vacuum_step_hafnia_less_silica_eV": 0.197, "slab_gap_eV": 3.299, "highest_filled_state_shares": {"Si": 0.0, "O": 0.94, "Hf": 0.05, "Zr": 0.01, "P": 0.0}, "lowest_empty_state_shares": {"Si": 0.44, "O": 0.55, "Hf": 0.0, "Zr": 0.0, "P": 0.0}, "threshold_shift_V": -1.445, "largest_force_left_eV_per_angstrom": 0.167, "dopants": {"P": {"effective_coordination_number": 3.97, "oxygen_bond_angstrom": 1.543, "share_of_its_oxygens_on_Si": 0.0, "share_of_its_oxygens_on_Hf": 0.5}, "Zr": {"effective_coordination_number": 4.94, "oxygen_bond_angstrom": 2.057, "share_of_its_oxygens_on_Si": 0.28, "share_of_its_oxygens_on_Hf": 0.48}}, "Si_O_Si_bridges": 44, "oxygens_on_one_Si": 7, "O_O_bonds": 0}, "structure_from_the_learned_potentials": {"cell_angstrom": [10.5, 10.5, 30.0], "elements": "Si O O O O O O Si O Si O O Si O Si Si O O O O O O O Si O Si Si Si O Si O O Si O Si O O O Si Si O O O O O O Si Si O O O O O O Si Si O O O O O Si Si O O O O Si O Si O Si Hf O O Hf O O Hf Hf Hf O O Hf O O Hf O O O O O O Hf Hf O O Hf O O O O O O O O Hf O O Hf O O Hf Hf O O Hf O O O O O O Hf O Hf O O O Hf O O O Hf Hf Hf Hf O O O O O Hf Hf O O Zr O O P O P O Zr O O O O O O O O O O Zr Zr Zr O Zr", "tags": "1110101010101110100110010101011000111110100101100001110011010011010000012111122211122211212122121112111211122212212212112221211112122121212122221111111111111111111111111", "positions_angstrom": [[8.057, 4.456, 12.655], [4.093, 9.892, 10.502], [9.2, 5.097, 13.717], [4.388, 4.452, 6.37], [2.607, 8.51, 12.204], [7.135, 4.186, 6.303], [2.086, 1.84, 12.006], [8.097, 5.47, 6.679], [6.8, 5.416, 12.944], [2.338, 1.19, 6.115], [6.265, 1.048, 10.116], [5.652, 2.505, 7.748], [5.647, 6.294, 9.298], [9.527, 6.409, 10.516], [9.029, 1.665, 13.242], [0.326, 8.301, 8.74], [8.218, 8.579, 11.788], [5.387, 7.601, 8.348], [7.51, 8.94, 7.282], [6.068, 9.863, 12.2], [3.716, 3.999, 11.603], [2.685, 3.723, 8.083], [7.8, 0.941, 7.872], [0.669, 2.438, 11.414], [9.202, 10.196, 5.726], [5.304, 0.334, 11.212], [0.176, 9.542, 6.058], [1.577, 7.204, 12.552], [9.549, 5.746, 5.978], [3.484, 2.418, 11.437], [0.176, 7.924, 12.233], [5.148, 8.707, 6.086], [6.307, 1.23, 8.52], [0.181, 9.492, 7.672], [2.851, 8.955, 10.706], [7.06, 8.338, 14.032], [9.78, 8.76, 9.831], [7.03, 6.533, 10.081], [8.315, 5.54, 9.88], [5.132, 10.328, 6.343], [9.975, 2.087, 14.494], [1.743, 5.409, 6.143], [5.978, 4.854, 8.584], [0.499, 3.847, 12.153], [0.517, 6.892, 7.95], [3.501, 2.036, 9.838], [3.661, 5.611, 11.588], [0.481, 6.482, 6.376], [0.49, 7.967, 5.59], [2.345, 2.781, 5.657], [3.814, 0.568, 5.797], [4.352, 6.23, 10.246], [1.849, 8.58, 9.552], [9.931, 1.492, 11.866], [2.765, 4.144, 6.512], [6.256, 7.944, 7.018], [8.232, 4.347, 10.984], [4.262, 6.314, 12.89], [8.501, 5.274, 8.254], [4.647, 1.517, 12.084], [6.557, 0.323, 5.68], [7.849, 10.387, 6.611], [7.455, 9.426, 12.928], [5.542, 10.1, 16.457], [1.267, 0.123, 5.485], [0.94, 2.506, 9.788], [5.297, 0.058, 7.968], [2.272, 2.344, 8.828], [1.971, 1.234, 7.698], [5.749, 4.013, 7.194], [7.004, 6.656, 6.399], [9.489, 7.89, 11.162], [9.974, 2.152, 24.08], [4.284, 5.619, 18.8], [6.461, 1.2, 18.736], [0.418, 5.678, 20.408], [1.98, 9.174, 18.849], [3.576, 3.901, 24.506], [2.134, 7.4, 22.984], [4.724, 5.649, 24.072], [2.973, 3.838, 19.121], [8.478, 3.938, 17.03], [4.539, 3.751, 20.457], [9.972, 5.651, 24.088], [5.974, 5.65, 22.487], [6.016, 0.399, 24.454], [0.352, 2.152, 20.42], [1.864, 3.909, 20.849], [8.824, 7.402, 24.515], [6.87, 5.778, 18.695], [8.828, 0.408, 24.514], [1.712, 0.52, 20.768], [8.825, 3.9, 24.51], [4.723, 9.147, 24.078], [0.548, 9.257, 20.359], [0.724, 9.145, 22.503], [9.799, 3.913, 20.654], [8.325, 4.031, 19.16], [3.81, 1.908, 18.736], [0.767, 3.903, 24.452], [7.134, 7.281, 20.824], [4.796, 2.526, 15.474], [9.889, 7.464, 20.535], [3.252, 9.148, 22.69], [8.797, 7.091, 16.924], [1.811, 5.727, 18.909], [3.01, 7.39, 19.173], [8.503, 2.153, 22.69], [0.768, 0.401, 24.453], [7.389, 7.402, 22.981], [1.366, 2.56, 18.706], [3.576, 7.399, 24.505], [9.975, 9.151, 24.09], [5.696, 5.613, 20.425], [8.502, 9.154, 22.703], [3.248, 5.65, 22.689], [8.5, 7.479, 18.966], [0.73, 2.15, 22.497], [7.084, 4.022, 20.758], [7.099, 0.332, 20.886], [0.722, 5.654, 22.501], [3.255, 2.148, 22.696], [6.017, 3.906, 24.453], [5.306, 1.774, 20.304], [3.576, 0.398, 24.509], [5.825, 9.062, 20.435], [6.552, 5.727, 15.646], [9.739, 0.408, 20.63], [0.374, 0.7, 17.238], [7.39, 0.403, 22.986], [1.876, 7.452, 20.864], [8.501, 5.653, 22.7], [6.016, 7.396, 24.449], [5.521, 5.109, 17.267], [7.387, 3.903, 22.981], [2.225, 0.654, 17.922], [4.723, 2.15, 24.085], [8.081, 1.252, 16.521], [5.977, 2.156, 22.502], [9.484, 5.619, 18.929], [0.766, 7.402, 24.462], [5.977, 9.146, 22.496], [2.138, 3.899, 22.98], [2.139, 0.399, 22.982], [9.183, 2.186, 18.85], [6.114, 3.404, 17.772], [6.171, 1.531, 16.797], [7.933, 2.869, 13.054], [4.496, 0.025, 20.505], [3.381, 3.074, 15.744], [2.44, 2.011, 16.266], [4.4, 9.054, 16.497], [3.572, 4.21, 16.834], [5.815, 6.803, 14.076], [2.11, 6.125, 11.447], [4.56, 8.035, 15.346], [3.104, 9.877, 16.493], [4.557, 7.448, 20.487], [1.442, 6.431, 13.94], [0.139, 4.35, 15.87], [8.254, 0.237, 13.43], [9.618, 9.195, 18.792], [2.74, 3.724, 14.502], [7.088, 9.031, 18.874], [8.336, 0.263, 19.16], [9.864, 2.254, 16.573], [8.821, 5.493, 15.902], [4.433, 8.215, 17.808], [0.844, 4.492, 14.029]]}, "structure_after_r2SCAN": {"cell_angstrom": [10.5, 10.5, 30.0], "elements": "Si O O O O O O Si O Si O O Si O Si Si O O O O O O O Si O Si Si Si O Si O O Si O Si O O O Si Si O O O O O O Si Si O O O O O O Si Si O O O O O Si Si O O O O Si O Si O Si Hf O O Hf O O Hf Hf Hf O O Hf O O Hf O O O O O O Hf Hf O O Hf O O O O O O O O Hf O O Hf O O Hf Hf O O Hf O O O O O O Hf O Hf O O O Hf O O O Hf Hf Hf Hf O O O O O Hf Hf O O Zr O O P O P O Zr O O O O O O O O O O Zr Zr Zr O Zr", "tags": "1110101010101110100110010101011000111110100101100001110011010011010000012111122211122211212122121112111211122212212212112221211112122121212122221111111111111111111111111", "positions_angstrom": [[7.914, 4.209, 12.522], [4.026, 9.87, 10.422], [9.01, 4.76, 13.658], [4.388, 4.452, 6.37], [2.672, 8.36, 12.179], [7.135, 4.186, 6.303], [2.015, 1.626, 11.874], [8.097, 5.47, 6.679], [6.669, 5.204, 12.736], [2.338, 1.19, 6.115], [6.247, 1.042, 10.106], [5.652, 2.505, 7.748], [5.664, 6.289, 9.308], [9.544, 6.232, 10.582], [8.892, 1.426, 13.087], [0.326, 8.301, 8.74], [8.218, 8.27, 11.895], [5.387, 7.601, 8.348], [7.51, 8.94, 7.282], [6.042, 9.649, 11.96], [3.645, 3.864, 11.597], [2.685, 3.723, 8.083], [7.8, 0.941, 7.872], [0.592, 2.272, 11.339], [9.202, 10.196, 5.726], [5.272, 0.252, 11.14], [0.176, 9.542, 6.058], [1.598, 7.061, 12.485], [9.549, 5.746, 5.978], [3.424, 2.282, 11.427], [0.255, 7.876, 12.134], [5.148, 8.707, 6.086], [6.307, 1.23, 8.52], [0.181, 9.492, 7.672], [2.813, 8.926, 10.715], [6.726, 8.182, 13.963], [9.681, 8.594, 9.793], [7.067, 6.522, 10.053], [8.306, 5.463, 9.878], [5.132, 10.328, 6.343], [9.764, 1.8, 14.39], [1.743, 5.409, 6.143], [5.978, 4.854, 8.584], [0.385, 3.67, 12.063], [0.517, 6.892, 7.95], [3.505, 2.002, 9.806], [3.622, 5.473, 11.544], [0.481, 6.482, 6.376], [0.49, 7.967, 5.59], [2.345, 2.781, 5.657], [3.814, 0.568, 5.797], [4.396, 6.144, 10.272], [1.79, 8.589, 9.569], [9.863, 1.284, 11.748], [2.765, 4.144, 6.512], [6.256, 7.944, 7.018], [8.149, 4.185, 10.858], [4.138, 6.125, 12.906], [8.501, 5.274, 8.254], [4.6, 1.384, 12.066], [6.557, 0.323, 5.68], [7.849, 10.387, 6.611], [7.312, 9.178, 12.861], [5.153, 9.441, 16.258], [1.267, 0.123, 5.485], [0.908, 2.447, 9.726], [5.297, 0.058, 7.968], [2.272, 2.344, 8.828], [1.971, 1.234, 7.698], [5.749, 4.013, 7.194], [7.004, 6.656, 6.399], [9.497, 7.735, 11.162], [9.293, 1.396, 23.635], [3.707, 4.991, 18.326], [5.87, 0.581, 18.352], [-0.24, 4.945, 19.944], [1.34, 8.311, 18.454], [2.895, 3.144, 24.062], [1.453, 6.643, 22.54], [4.044, 4.893, 23.628], [2.344, 3.171, 18.674], [8.198, 3.111, 16.608], [3.871, 3.115, 20.037], [9.292, 4.895, 23.644], [5.293, 4.894, 22.043], [5.335, -0.358, 24.009], [-0.325, 1.479, 19.961], [1.172, 3.117, 20.397], [8.144, 6.646, 24.07], [6.283, 5.07, 18.276], [8.147, -0.348, 24.07], [1.063, -0.13, 19.894], [8.145, 3.144, 24.065], [4.042, 8.39, 23.634], [-0.143, 8.487, 19.896], [0.043, 8.388, 22.058], [9.1, 3.266, 20.197], [7.677, 3.3, 18.676], [3.158, 1.264, 18.412], [0.086, 3.146, 24.008], [6.452, 6.556, 20.376], [4.242, 1.69, 15.157], [9.21, 6.686, 20.102], [2.571, 8.392, 22.246], [8.068, 6.626, 16.556], [1.208, 4.998, 18.512], [2.404, 6.638, 18.854], [7.822, 1.396, 22.246], [0.087, -0.355, 24.008], [6.708, 6.645, 22.537], [0.604, 2.013, 18.142], [2.895, 6.643, 24.061], [9.294, 8.394, 23.646], [5.057, 4.9, 20.001], [7.822, 8.397, 22.259], [2.567, 4.893, 22.245], [7.809, 6.788, 18.569], [0.05, 1.394, 22.053], [6.408, 3.226, 20.283], [6.418, -0.403, 20.466], [0.041, 4.898, 22.057], [2.574, 1.392, 22.252], [5.336, 3.15, 24.009], [4.684, 1.12, 19.921], [2.896, -0.359, 24.065], [5.092, 8.344, 19.956], [6.213, 5.006, 15.364], [9.118, -0.334, 20.294], [-0.106, -0.202, 17.011], [6.71, -0.354, 22.542], [1.179, 6.679, 20.452], [7.82, 4.896, 22.256], [5.335, 6.64, 24.004], [4.984, 4.43, 16.817], [6.706, 3.146, 22.537], [1.694, -0.158, 17.792], [4.042, 1.393, 23.641], [7.732, 0.477, 16.314], [5.296, 1.4, 22.058], [8.884, 4.909, 18.308], [0.086, 6.645, 24.018], [5.296, 8.389, 22.052], [1.457, 3.143, 22.536], [1.459, -0.358, 22.538], [8.593, 1.454, 18.539], [5.76, 2.771, 17.303], [5.836, 0.876, 16.399], [7.775, 2.603, 12.83], [3.833, -0.627, 20.112], [2.852, 2.286, 15.436], [1.826, 1.29, 15.928], [4.049, 8.413, 16.496], [3.095, 3.405, 16.537], [5.734, 6.454, 14.057], [2.094, 6.018, 11.327], [4.308, 7.18, 15.587], [2.716, 9.14, 16.33], [3.868, 6.661, 20.249], [1.397, 6.239, 13.83], [0.028, 4.307, 15.788], [8.104, 0.013, 13.295], [8.984, 8.475, 18.411], [2.318, 3.088, 14.23], [6.493, 8.363, 18.505], [7.712, -0.453, 18.8], [9.646, 1.505, 16.453], [8.605, 4.902, 15.888], [4.024, 7.842, 17.962], [0.664, 4.345, 13.959]]}, "run_times": ["melt and quench of 2 cells with the learned potential PET-MAD, 64 runs (169 atoms): 2,249 to 5,240 s each on 4 vCPUs (AMD EPYC, Intel Xeon).", "r²SCAN relaxation, 126 runs (169 atoms): 118 to 813 s each on 16 vCPUs (AMD EPYC, Intel Xeon).", "HSE06 single point, 3 runs (169 atoms): 500 to 731 s each on 16 vCPUs (AMD EPYC)."]}